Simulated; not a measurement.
{"formula": "Ca2SbF", "space_group": "Cmce", "property": "surface energy and band edges", "of": {"face": "(0 0 1)", "termination": "half a plane of Ca, with F at 0.96 Å beneath it as cut"}, "method": {"name": "r²SCAN+rVV10 on a slab, with HSE06 for the band edges that are marked so", "program": "dft", "known_error": "In our tests on ten faces, ionisation energies were on average 0.4 eV off in HSE06 and 0.8 in r²SCAN, and up to 1.1 and 1.7 too low (MgO), and seven faces' affinities 0.3 and 0.4 eV off on average, and up to 0.9 and 1.2; the surface energy is untested."}, "notes": ["The band edges are the crystal's own, and leave out the face's states in the gap.", "The cut leaves half of one plane on each side, and a face that ends in a whole plane can have very different values.", "The cut breaks 13.3 Ca–Sb (3.02 to 3.38 Å) and 4.4 Ca–F (2.33 Å) bonds per nm², for the two new faces together.", "The slab is bare and stoichiometric. A learned potential (PET-OMat) chose its cut and starting positions, from which r²SCAN+rVV10 relaxed it, with its middle held. A reconstruction may have been missed.", "The values leave out spin–orbit coupling.", "The remaining notes are on the crystal's structure and ground state.", "The gap in r²SCAN+rVV10 is typically 20 to 30% too narrow, by our tests."], "caution": "Some of these results are doubtful; see the notes after them.", "values": {"surface_energy_J_per_m2": 0.97, "ionisation_energy_eV": 1.96, "electron_affinity_eV": 0.74, "ionisation_energy_hse06_eV": 1.98, "electron_affinity_hse06_eV": 0.36, "gap_at_face_eV": 0.47, "empty_surface_states_below_conduction_bottom_eV": 0.74, "tensile_surface_stress_averaged_over_directions_N_per_m": 0.3, "outer_atoms_move_out_from_slab_middle_A": {"Ca": -0.42}}, "structure": {"cell": {"a": 6.708, "b": 13.406, "c": 8.82}, "sites": [["Ca", "8e", 0.25, 0.1541, 0.25], ["Ca", "8f", 0, 0.1148, 0.6081], ["Sb", "8f", 0, 0.1668, 0.9416], ["F", "8f", 0, 0.0569, 0.3593]], "relaxed_in": "r²SCAN+rVV10", "starting_structure": "a calculated one from the Alexandria database", "slab": {"atoms": 48, "thickness_A": 26.5, "surface_cell": {"a": 6.71, "b": 7.5, "gamma": 63.4}}}, "ground_state": {"method": "r²SCAN+rVV10", "program": "dft", "energy_above_hull_meV_per_atom": 83, "magnetic_order": "none"}, "notes_on_the_results": {"notes": ["The lowest of the face's empty states lies only 1.49 eV under the vacuum level, and so may reach well outside the face.", "Another cut of this face gives 0.89 J/m²."]}, "run_times": {"this_property": ["The learned potential PET-OMat, first guess at the structure, which DFT may not use (16 atoms): 9 s on 4 vCPUs (AMD EPYC).", "The learned potential PET-OMat, screening and relaxations of candidate slabs, 3 runs (at most 128 atoms): from 44 s (1 face) to 4.7 min (14 faces) on 16 vCPUs, summing to 6.8 min.", "r²SCAN+rVV10 relaxation in a fixed cell, 10 runs (cell with vacuum): from 14 s (32 atoms, 6 k-points, 5 steps) to 39 s (48 atoms, 6 k-points, 5 steps) on 16 vCPUs (AMD EPYC), summing to 4.2 min.", "r²SCAN+rVV10 single point, 14 runs: from 7 s (16 atoms, 100 k-points) to 52 s (32 atoms, 9 k-points, cell with vacuum) on 16 vCPUs, summing to 4.5 min.", "r²SCAN+rVV10 single point, 5 runs: from 11 s (16 atoms, 45 k-points) to 64 s (16 atoms, 80 k-points) on 4 vCPUs, summing to 3.5 min.", "r²SCAN+rVV10 single point with band energies, 5 runs (48 atoms, cell with vacuum): from 34 s (25 k-points, bands at 13 k-points) to 62 s (20 k-points, bands at 20 k-points) on 16 vCPUs (AMD EPYC), summing to 3.8 min.", "r²SCAN+rVV10 single point with band energies, 2 runs (16 atoms, bands at 1 k-point): 6 s (3×3×3 k-mesh) and 8 s (45 k-points) on 4 vCPUs (AMD EPYC).", "HSE06 single point with band energies (16 atoms, 45 k-points, bands at 2 k-points): 18 s on 16 vCPUs (AMD EPYC).", "HSE06 single point, 5 runs (32 atoms, cell with vacuum): from 31 s to 1.7 min (both of those: 4 k-points) on 16 vCPUs, summing to 4.5 min.", "Together these used 6.7 vCPU-hours.", "These runs were for 5 cuts of its faces together."]}}